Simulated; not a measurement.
{"formula": "V2Se9", "space_group": "C2/c", "property": "surface energy and band edges", "of": {"face": "(1 1 -1)", "termination": "Se, with Se at 0.57 Å and Se at 0.86 Å beneath it as cut"}, "method": {"name": "r²SCAN+rVV10 on a slab", "program": "dft", "known_error": "Magnets with a gap are untested, and on ten faces of other crystals ionisation energies were on average 0.8 eV too low in r²SCAN and 0.4 eV off in HSE06, and up to 1.7 and 1.1 too low."}, "notes": ["The slab was started in the crystal's magnetic order, and no other was tried at the face.", "Layers, chains or molecules can stay where the learned potential left them, with forces under the limit, so the outer atoms' moves are unsure.", "The moments are sizes, for each element's outermost atoms, however deep those lie. Each is within a sphere whose radius is about 0.4 of its atom's shortest bond, so a change in that bond at the face changes the value by that alone.", "The cut breaks no bond between nearest neighbours.", "The slab's atoms weren't shaken in DFT, so any distortion that orders the orbitals at the face may have been missed. In our tests with a U on six faces whose ions have a choice of orbitals, shaking lowered two surface energies, by 12 and 23%.", "The slab is bare and stoichiometric. A learned potential (PET-OMat) chose its cut and starting positions, from which r²SCAN+rVV10 relaxed it, with its middle held. A reconstruction may have been missed.", "The remaining notes are on the crystal's structure and ground state.", "Without a U, the gap in r²SCAN+rVV10 of a compound with moments on an open d shell can be several times too narrow.", "r²SCAN+rVV10 can choose the wrong magnetic order, or give one to a crystal that really has none."], "structure": {"cell": {"a": 10.705, "b": 12.461, "c": 8.146, "beta": 94.73}, "sites": [["V", "8f", 0.126, 0.2328, 0.4117], ["Se", "4e", 0, 0.0852, 0.25], ["Se", "8f", 0.0599, 0.1512, 0.9609], ["Se", "8f", 0.1011, 0.3109, 0.1093], ["Se", "8f", 0.1658, 0.341, 0.676], ["Se", "8f", 0.2396, 0.4139, 0.4441]], "relaxed_in": "r²SCAN+rVV10", "starting_structure": "a guess, made by putting other elements into another crystal's structure, and relaxing or resizing it with learned potentials", "slab": {"atoms": 132, "thickness_A": 17.8, "surface_cell": {"a": 12.91, "b": 14.89, "gamma": 107.9}}}, "values": {"surface_energy_J_per_m2": 0.18, "ionisation_energy_eV": 5.06, "electron_affinity_eV": 4.17, "gap_at_face_eV": 0.89, "tensile_surface_stress_averaged_over_directions_N_per_m": 0.1, "outer_atoms_move_out_from_slab_middle_A": {"Se": 0.01}, "moment_within_spheres_of_topmost_atoms_μB": {"V": 1.04}, "their_moment_within_spheres_in_the_crystal_μB": {"V": 1.03}}, "ground_state": {"method": "r²SCAN+rVV10", "program": "dft", "energy_above_hull_meV_per_atom": 0, "magnetic_order": "antiferromagnetic"}, "notes_on_the_results": {"notes": ["HSE06 wasn't run on this slab, and so gives no band edges, but it gives the crystal a gap of 1.63 eV.", "The remaining notes are on the crystal's structure and ground state.", "The crystal's relaxation began in space group P-1 with 22 atoms in the primitive cell, and ended within 0.03 Å of the higher symmetry of space group C2/c."]}, "run_times": {"this_property": ["The learned potential PET-OMat, first guess at the structure, which DFT may not use (44 atoms): 16 s on 4 vCPUs (AMD EPYC).", "The learned potential PET-OMat, screening and relaxations of candidate slabs, 3 runs: from 9 s (at most 129 atoms) to 4.3 min (at most 96 atoms, 5 faces) on 16 vCPUs (AMD EPYC), summing to 6.8 min.", "r²SCAN+rVV10 relaxation in a fixed cell, 4 runs (spin-polarised, cell with vacuum): from 2.0 min (44 atoms, 9 k-points, 7 steps) to 5.9 min (132 atoms, 4 k-points, 7 steps) on 16 vCPUs (AMD EPYC), summing to 15 min.", "r²SCAN+rVV10 single point, 7 runs (spin-polarised): from 31 s (44 atoms, 4 k-points, cell with vacuum) to 4.9 min (132 atoms, 6 k-points, cell with vacuum) on 16 vCPUs (AMD EPYC), summing to 13 min.", "r²SCAN+rVV10 single point with band energies, 4 runs (spin-polarised): from 26 s (44 atoms, 8 k-points, bands at 1 k-point) to 14 min (132 atoms, 6 k-points, bands at 14 k-points, cell with vacuum) on 16 vCPUs (AMD EPYC), summing to 23 min.", "HSE06 single point with band energies (44 atoms, 4 k-points, bands at 3 k-points, spin-polarised): 2.6 min on 32 vCPUs (AMD EPYC).", "HSE06 single point (44 atoms, 4 k-points, spin-polarised, cell with vacuum): 4.6 min on 16 vCPUs (AMD EPYC).", "Together these used 18 vCPU-hours.", "These runs were for 2 cuts of its faces together."]}}